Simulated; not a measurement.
{"material": "LaSi₂ on CdZnTe₂(110)", "family": "semiconductors under one contact", "design": {"semiconductor": "CdZnTe2", "face": "(110)", "contact": "LaSi2"}, "name": "LaSi₂ on CdZnTe₂(110)", "semiconductor": "CdZnTe2", "semiconductor_face": "(110)", "contact": "LaSi2", "contact_structure": "ThSi₂ type", "contact_space_group": "I4_1/amd", "spin": "none, so any magnetic order is left out", "terminating_element": null, "segregated_element": null, "method": "Periodic cells of alternating semiconductor and contact, each with two interfaces and its own orientation of the contact, which takes the strain. The learned potential PET-MAD chose each cell's endings and arrangement. Our DFT code then relaxed all but the semiconductor's middle in r²SCAN (PAW, 480 eV). A barrier joins r²SCAN's Fermi level to the bulk's HSE06 band edges through the electrostatic potential in that middle, with spin–orbit coupling in the valence edge. It and the interface energy are means of the cell's two interfaces. The interface energy is against the bulk semiconductor and the strained contact, whose strain energy is the learned potential's, at the chemical potentials given, which are in the middle of any range that is left free, and against the pure element for any added atoms. That with no reservoir has each cell at the potentials that favour it least, of those that the two crystals allow with the difference between the two mixed elements held as given. A relaxation has settled once its forces are under 0.12 eV/Å and the next step promises under 0.03 eV, or once they are under 0.35 eV/Å and two steps have gained under 0.03 eV.", "check_against_measurements": {"summary": "The calculated electron barriers were compared with 84 published values, for cleanly laid metals and a few silicides on 16 semiconductors, and their difference between two semiconductors under one contact was 0.42 eV off (root mean square), or 0.38 eV without two partly finished cases. Diamond, SiC, GaN and ZnO were then set aside, as their barriers had been 0.6 to 1.2 eV off in separate checks of changing the contact, and on the other eleven it was 0.30 eV off, against 0.58 eV for predicting none, with barriers that were 0.16 eV too low on average, and nearly 0.4 eV on ZnS, ZnTe and CdTe. The difference between two contacts on one III–V crystal was worse than predicting none, and so was that between two nitrides or other such compounds on Si or Ge. On Ge, counting a later comparison, six of the seven contacts that were calculated under 0.35 eV measure 0.49 to 0.60. The ordered alloys, InAs, GaSb, AlSb, AlP, BP, BAs, BeTe, CdSe, the polar faces of CdS, compound contacts on any of these but Si and Ge, hole barriers, interface energies and the effect of changing the face are unchecked.", "properties": {"electron barrier": {"bar": "missed, with an error in a change of 0.42 eV, against a bar of 0.40 and 1.50 for predicting no change, once two partly finished cases are counted", "least_change_taken_as_resolved": "0.45 eV"}}, "failed": {"a barrier's change between two contacts on one III–V crystal": "an error in a change of 0.22 eV, against a bar of 0.40 and 0.17 for predicting no change", "a barrier's change between two nitrides or other such compounds on Si or Ge": "an error in a change of 0.36 eV, against a bar of 0.40 and 0.26 for predicting no change"}}, "notes": ["every interface is clean and at 0 K; the search lets the outer 3 to 4 Å of each crystal mix, which for a reactive metal can take up most or all of the contact, as that may be only 11 Å thick", "the search is short and can miss the lowest arrangement, and the barriers have no image lowering or band bending", "the k-mesh is shifted to leave out the zone's centre, so states at a band's very edge aren't sampled; a negative barrier means that the Fermi level lies in the band, and its size is rough", "VASP supplied the band edges' small steps from the k-mesh to the true extrema, and the spin–orbit shift", "the two mixed elements' chemical potentials differ as the energies of formation of CdTe and ZnTe do, or as nearly as the contact allows", "CdZnTe₂ is an ordered crystal, which stands for the alloy with equal parts", "a parent compound's calculated gap is 0.2 to 0.4 eV too narrow, so this crystal's is probably narrower than the real alloy's"], "caution": "Some of these results are doubtful; see the notes after them.", "electron_barrier_eV": 0.42, "hole_barrier_eV": 1.06, "hse06_band_gap_eV": 1.48, "interface_energy_J_per_m2": -0.15, "interface_energy_with_no_reservoir_J_per_m2": 0.56, "values_are": "means over the cells", "cells_without_a_result": 0, "barrier_standard_error_eV": 0.11, "barrier_standard_error_is": "from these cells' scatter", "chemical_potentials_against_the_elements_eV": {"Cd": -0.56, "Zn": -0.56, "Te": -0.56, "La": -1.06, "Si": -0.53}, "cells": [{"contact_face": "(001)", "contact_strains_percent": [2.1, -2.9], "area_angstrom2": 114.0, "formula": "Cd24La32Si48Te53Zn25", "electron_barrier_eV": 0.62, "hole_barrier_eV": 0.86, "interface_energy_J_per_m2": -0.27, "rough_electron_barriers_at_the_semiconductors_upper_and_lower_faces_from_the_field_in_its_middle_eV": [0.72, 0.51], "k_mesh": [4, 2, 1], "largest_force_eV_per_angstrom": 0.073, "relaxation_settled": true, "thickest_mixed_layer_angstrom": 2.8, "contact_atoms": 80, "contact_atoms_over_3.6_angstrom_from_the_semiconductors": 59, "structure_from_the_learned_potential": {"lattice_angstrom": [[8.936, 0.0, 0.0], [0.0, 12.753, 0.0], [4.103, -3.001, 45.345]], "species": ["Si", "Si", "Si", "Si", "Si", "Si", "Si", "Si", "Si", "Si", "Si", "Si", "La", "La", "La", "La", "La", "La", "Zn", "Zn", "Te", "Te", "Te", "Te", "Zn", "Zn", "Te", "La", "Cd", "Te", "Te", "Te", "Cd", "Cd", "Cd", "Te", "Zn", "Te", "Zn", "Te", "Zn", "Te", "Zn", "Te", "Te", "Cd", "Te", "Cd", "Te", "Cd", "Te", "Cd", "Zn", "Te", "Zn", "Te", "Zn", "Te", "Zn", "Te", "Te", "Cd", "Te", "Cd", "Te", "Cd", "Te", "Cd", "Zn", "Te", "Zn", "Te", "Zn", "Te", "Zn", "Te", "Te", "Cd", "Te", "Cd", "Te", "Cd", "Te", "Cd", "Zn", "Te", "Zn", "Te", "Zn", "Te", "Zn", "Te", "Te", "Cd", "Te", "Cd", "Te", "Cd", "Te", "Cd", "Zn", "Zn", "Te", "Zn", "Zn", "Te", "Te", "Te", "Cd", "Te", "Te", "Te", "Te", "La", "Cd", "Cd", "Cd", "Te", "Te", "Zn", "Te", "Te", "La", "La", "La", "La", "La", "La", "Si", "Si", "Si", "Si", "Si", "Si", "Si", "Si", "Si", "Si", "Si", "Si", "La", "La", "La", "La", "La", "La", "Si", "Si", "Si", "Si", "Si", "Si", "Si", "Si", "Si", "Si", "Si", "Si", "La", "La", "La", "La", "La", "La", "Si", "Si", "Si", "Si", "Si", "Si", "Si", "Si", "Si", "Si", "Si", "Si", "La", "La", "La", "La", "La", "La"], "cartesian_positions_angstrom": [[6.718, 11.196, -17.459], [6.651, 6.946, -17.387], [2.19, 2.709, -17.38], [2.23, 11.202, -17.399], [2.233, 6.928, -17.369], [6.674, 2.694, -17.302], [6.691, 9.074, -16.327], [2.266, 9.055, -16.206], [2.216, 0.591, -16.176], [6.692, 0.535, -16.149], [2.216, 4.82, -16.117], [6.616, 4.877, -16.084], [4.563, 11.116, -15.172], [4.373, 2.683, -15.09], [8.903, 11.084, -15.116], [8.911, 7.07, -15.066], [8.923, 2.627, -15.023], [4.424, 7.054, -14.971], [7.148, 5.024, -13.686], [6.822, 12.911, -13.643], [6.678, 8.83, -13.088], [2.407, 11.224, -12.949], [2.082, 7.272, -12.59], [6.441, 2.66, -12.569], [0.222, 5.443, -12.319], [0.182, 12.858, -12.488], [1.969, 2.468, -12.529], [4.227, 0.576, -11.409], [6.807, 9.41, -10.306], [4.484, 5.272, -10.117], [8.864, 11.393, -10.116], [8.876, 4.942, -9.773], [1.993, 9.356, -10.44], [2.35, 3.574, -9.815], [6.516, 3.496, -9.667], [4.426, 10.828, -9.644], [0.027, -0.068, -7.838], [6.709, 7.914, -7.874], [0.002, 6.544, -7.662], [6.673, 1.401, -7.864], [4.474, -0.085, -7.758], [2.196, 7.936, -7.893], [4.44, 6.448, -7.782], [2.289, 1.442, -7.95], [0.0, 11.288, -5.585], [6.702, 9.564, -5.585], [0.0, 4.912, -5.585], [6.702, 3.188, -5.585], [4.468, 11.288, -5.585], [2.234, 9.564, -5.585], [4.468, 4.912, -5.585], [2.234, 3.188, -5.585], [0.0, 0.0, -3.351], [6.702, 7.841, -3.351], [0.0, 6.376, -3.351], [6.702, 1.464, -3.351], [4.468, 0.0, -3.351], [2.234, 7.841, -3.351], [4.468, 6.376, -3.351], [2.234, 1.464, -3.351], [0.0, 11.288, -1.117], [6.702, 9.564, -1.117], [0.0, 4.912, -1.117], [6.702, 3.188, -1.117], [4.468, 11.288, -1.117], [2.234, 9.564, -1.117], [4.468, 4.912, -1.117], [2.234, 3.188, -1.117], [0.0, 0.0, 1.117], [6.702, 7.841, 1.117], [0.0, 6.376, 1.117], [6.702, 1.464, 1.117], [4.468, 0.0, 1.117], [2.234, 7.841, 1.117], [4.468, 6.376, 1.117], [2.234, 1.464, 1.117], [0.0, 11.288, 3.351], [6.702, 9.564, 3.351], [0.0, 4.912, 3.351], [6.702, 3.188, 3.351], [4.468, 11.288, 3.351], [2.234, 9.564, 3.351], [4.468, 4.912, 3.351], [2.234, 3.188, 3.351], [0.0, 0.0, 5.585], [6.702, 7.841, 5.585], [0.0, 6.376, 5.585], [6.702, 1.464, 5.585], [4.468, 0.0, 5.585], [2.234, 7.841, 5.585], [4.468, 6.376, 5.585], [2.234, 1.464, 5.585], [0.015, 11.254, 7.781], [6.71, 9.516, 7.892], [0.033, 4.981, 7.879], [6.79, 3.242, 7.755], [4.462, 11.266, 7.776], [2.249, 9.517, 7.863], [4.444, 4.776, 7.668], [2.152, 3.128, 7.873], [4.459, 6.246, 9.779], [4.271, 0.078, 9.892], [6.659, 1.406, 9.93], [0.072, 12.704, 10.009], [0.089, 6.337, 10.225], [2.327, 7.843, 10.138], [6.704, 7.771, 10.138], [2.144, 1.61, 10.25], [6.708, 3.354, 11.964], [8.894, 11.039, 12.062], [4.162, 11.319, 12.101], [4.34, 4.87, 12.122], [8.908, 4.953, 12.486], [4.541, 8.116, 12.489], [6.642, 12.492, 12.583], [2.115, 3.136, 12.86], [1.912, 12.259, 13.685], [2.006, 8.235, 14.215], [6.454, 1.793, 14.533], [1.979, 1.737, 15.082], [6.265, 6.1, 15.122], [6.332, 10.206, 15.126], [8.518, 3.91, 16.29], [4.152, 3.88, 16.355], [8.504, 12.474, 16.397], [4.21, 12.476, 16.407], [8.676, 8.171, 16.419], [4.053, 8.186, 16.6], [1.846, 10.396, 17.513], [1.863, 1.818, 17.49], [1.853, 5.966, 17.497], [6.291, 1.841, 17.657], [6.336, 6.06, 17.742], [6.339, 10.321, 17.759], [8.517, 1.832, 18.652], [8.66, 6.006, 18.657], [8.663, 10.331, 18.679], [3.983, 5.97, 18.692], [4.104, 1.818, 18.696], [3.975, 10.389, 18.711], [6.327, 8.187, 19.926], [6.324, 3.922, 19.905], [6.325, 12.474, 19.904], [1.857, 8.181, 19.872], [1.846, 3.891, 19.879], [1.846, 12.485, 19.882], [4.087, 6.039, 21.052], [4.068, 1.813, 21.063], [4.09, 10.334, 21.062], [8.553, 6.048, 21.03], [8.57, 1.813, 21.037], [8.548, 10.326, 21.042], [4.071, 8.19, 22.185], [4.076, 3.926, 22.215], [4.079, 12.45, 22.217], [8.578, 8.19, 22.178], [8.562, 3.928, 22.2], [8.558, 12.448, 22.205], [1.846, 6.057, 23.34], [1.84, 1.803, 23.348], [1.845, 10.344, 23.336], [6.322, 6.057, 23.331], [6.321, 1.813, 23.338], [6.32, 10.335, 23.33], [4.088, 8.205, 24.527], [4.085, 3.92, 24.557], [4.069, 12.46, 24.564], [8.551, 8.21, 24.523], [8.554, 3.922, 24.544], [8.558, 12.452, 24.558], [1.852, 8.226, 25.552], [1.846, 3.905, 25.603], [1.848, 12.454, 25.655], [6.32, 8.205, 25.586], [6.326, 3.921, 25.609], [6.309, 12.459, 25.603], [4.096, 10.332, 26.834], [4.105, 6.063, 26.8], [4.072, 1.818, 26.872], [8.549, 10.335, 26.833], [8.561, 6.066, 26.79], [8.542, 1.813, 26.856]]}, "structure_relaxed_in_r2scan": {"lattice_angstrom": [[8.936, 0.0, 0.0], [0.0, 12.753, 0.0], [4.083, -3.002, 45.33]], "species": ["Si", "Si", "Si", "Si", "Si", "Si", "Si", "Si", "Si", "Si", "Si", "Si", "La", "La", "La", "La", "La", "La", "Zn", "Zn", "Te", "Te", "Te", "Te", "Zn", "Zn", "Te", "La", "Cd", "Te", "Te", "Te", "Cd", "Cd", "Cd", "Te", "Zn", "Te", "Zn", "Te", "Zn", "Te", "Zn", "Te", "Te", "Cd", "Te", "Cd", "Te", "Cd", "Te", "Cd", "Zn", "Te", "Zn", "Te", "Zn", "Te", "Zn", "Te", "Te", "Cd", "Te", "Cd", "Te", "Cd", "Te", "Cd", "Zn", "Te", "Zn", "Te", "Zn", "Te", "Zn", "Te", "Te", "Cd", "Te", "Cd", "Te", "Cd", "Te", "Cd", "Zn", "Te", "Zn", "Te", "Zn", "Te", "Zn", "Te", "Te", "Cd", "Te", "Cd", "Te", "Cd", "Te", "Cd", "Zn", "Zn", "Te", "Zn", "Zn", "Te", "Te", "Te", "Cd", "Te", "Te", "Te", "Te", "La", "Cd", "Cd", "Cd", "Te", "Te", "Zn", "Te", "Te", "La", "La", "La", "La", "La", "La", "Si", "Si", "Si", "Si", "Si", "Si", "Si", "Si", "Si", "Si", "Si", "Si", "La", "La", "La", "La", "La", "La", "Si", "Si", "Si", "Si", "Si", "Si", "Si", "Si", "Si", "Si", "Si", "Si", "La", "La", "La", "La", "La", "La", "Si", "Si", "Si", "Si", "Si", "Si", "Si", "Si", "Si", "Si", "Si", "Si", "La", "La", "La", "La", "La", "La"], "cartesian_positions_angstrom": [[6.741, 11.194, -17.466], [6.683, 6.947, -17.397], [2.211, 2.701, -17.401], [2.254, 11.201, -17.437], [2.25, 6.912, -17.399], [6.683, 2.673, -17.321], [6.709, 9.075, -16.358], [2.271, 9.059, -16.294], [2.235, 0.577, -16.243], [6.716, 0.526, -16.203], [2.218, 4.818, -16.166], [6.643, 4.864, -16.135], [4.574, 11.103, -15.197], [4.386, 2.626, -15.117], [8.942, 11.082, -15.171], [8.964, 7.099, -15.13], [8.941, 2.59, -15.091], [4.401, 7.061, -15.042], [7.222, 5.013, -13.718], [6.755, 12.922, -13.668], [6.696, 8.811, -13.136], [2.406, 11.272, -12.964], [2.12, 7.325, -12.582], [6.455, 2.699, -12.6], [0.184, 5.61, -12.276], [0.163, 12.857, -12.526], [1.957, 2.42, -12.544], [4.261, 0.582, -11.436], [6.797, 9.398, -10.358], [4.481, 5.212, -10.099], [8.853, 11.386, -10.122], [8.882, 4.952, -9.772], [1.993, 9.392, -10.455], [2.322, 3.521, -9.857], [6.55, 3.469, -9.686], [4.42, 10.826, -9.643], [0.016, -0.073, -7.849], [6.698, 7.918, -7.879], [-0.005, 6.558, -7.657], [6.668, 1.394, -7.852], [4.448, -0.087, -7.768], [2.197, 7.938, -7.894], [4.432, 6.435, -7.795], [2.263, 1.45, -7.917], [0.0, 11.288, -5.585], [6.702, 9.564, -5.585], [0.0, 4.912, -5.585], [6.702, 3.188, -5.585], [4.468, 11.288, -5.585], [2.234, 9.564, -5.585], [4.468, 4.912, -5.585], [2.234, 3.188, -5.585], [0.0, 0.0, -3.351], [6.702, 7.841, -3.351], [0.0, 6.376, -3.351], [6.702, 1.464, -3.351], [4.468, 0.0, -3.351], [2.234, 7.841, -3.351], [4.468, 6.376, -3.351], [2.234, 1.464, -3.351], [0.0, 11.288, -1.117], [6.702, 9.564, -1.117], [0.0, 4.912, -1.117], [6.702, 3.188, -1.117], [4.468, 11.288, -1.117], [2.234, 9.564, -1.117], [4.468, 4.912, -1.117], [2.234, 3.188, -1.117], [0.0, 0.0, 1.117], [6.702, 7.841, 1.117], [0.0, 6.376, 1.117], [6.702, 1.464, 1.117], [4.468, 0.0, 1.117], [2.234, 7.841, 1.117], [4.468, 6.376, 1.117], [2.234, 1.464, 1.117], [0.0, 11.288, 3.351], [6.702, 9.564, 3.351], [0.0, 4.912, 3.351], [6.702, 3.188, 3.351], [4.468, 11.288, 3.351], [2.234, 9.564, 3.351], [4.468, 4.912, 3.351], [2.234, 3.188, 3.351], [0.0, 0.0, 5.585], [6.702, 7.841, 5.585], [0.0, 6.376, 5.585], [6.702, 1.464, 5.585], [4.468, 0.0, 5.585], [2.234, 7.841, 5.585], [4.468, 6.376, 5.585], [2.234, 1.464, 5.585], [0.004, 11.263, 7.787], [6.698, 9.526, 7.893], [0.026, 4.969, 7.86], [6.779, 3.238, 7.76], [4.452, 11.276, 7.787], [2.235, 9.533, 7.854], [4.436, 4.773, 7.665], [2.143, 3.117, 7.886], [4.443, 6.241, 9.772], [4.257, 0.1, 9.91], [6.663, 1.415, 9.94], [0.094, 12.72, 10.024], [0.071, 6.324, 10.199], [2.305, 7.846, 10.12], [6.689, 7.778, 10.134], [2.142, 1.636, 10.273], [6.724, 3.345, 12.008], [8.9, 11.05, 12.076], [4.156, 11.342, 12.136], [4.354, 4.877, 12.136], [8.896, 4.996, 12.482], [4.498, 8.13, 12.478], [6.647, 12.509, 12.617], [2.105, 3.199, 12.965], [1.894, 12.276, 13.723], [2.002, 8.212, 14.212], [6.442, 1.815, 14.544], [1.978, 1.731, 15.158], [6.291, 6.103, 15.23], [6.33, 10.202, 15.223], [8.557, 3.882, 16.351], [4.134, 3.868, 16.389], [8.528, 12.491, 16.428], [4.182, 12.48, 16.436], [8.723, 8.17, 16.464], [4.016, 8.182, 16.619], [1.862, 10.388, 17.566], [1.871, 1.812, 17.56], [1.863, 5.972, 17.57], [6.312, 1.825, 17.716], [6.322, 6.036, 17.828], [6.33, 10.34, 17.836], [8.568, 1.823, 18.66], [8.641, 6.02, 18.669], [8.65, 10.326, 18.679], [4.01, 5.984, 18.708], [4.081, 1.813, 18.682], [4.004, 10.36, 18.713], [6.332, 8.185, 19.958], [6.329, 3.895, 19.95], [6.332, 12.484, 19.943], [1.86, 8.181, 19.902], [1.85, 3.892, 19.898], [1.853, 12.475, 19.898], [4.103, 6.03, 21.064], [4.07, 1.808, 21.062], [4.105, 10.342, 21.062], [8.558, 6.037, 21.039], [8.575, 1.808, 21.048], [8.555, 10.334, 21.043], [4.075, 8.19, 22.158], [4.074, 3.906, 22.207], [4.077, 12.463, 22.209], [8.578, 8.19, 22.156], [8.577, 3.911, 22.194], [8.574, 12.456, 22.202], [1.858, 6.046, 23.314], [1.848, 1.803, 23.328], [1.858, 10.337, 23.301], [6.328, 6.042, 23.302], [6.326, 1.808, 23.305], [6.329, 10.336, 23.302], [4.09, 8.195, 24.498], [4.089, 3.911, 24.543], [4.075, 12.451, 24.554], [8.562, 8.203, 24.495], [8.554, 3.916, 24.532], [8.56, 12.446, 24.55], [1.856, 8.209, 25.509], [1.846, 3.904, 25.565], [1.847, 12.458, 25.612], [6.324, 8.196, 25.524], [6.326, 3.921, 25.553], [6.317, 12.45, 25.557], [4.094, 10.317, 26.775], [4.103, 6.058, 26.748], [4.069, 1.812, 26.832], [8.557, 10.322, 26.786], [8.563, 6.061, 26.743], [8.539, 1.806, 26.824]]}}, {"contact_face": "(001)", "contact_strains_percent": [3.0, -3.7], "area_angstrom2": 114.0, "formula": "Cd24La31Si48Te53Zn24", "electron_barrier_eV": 0.38, "hole_barrier_eV": 1.1, "interface_energy_J_per_m2": -0.2, "k_mesh": [4, 2, 1], "largest_force_eV_per_angstrom": 0.103, "relaxation_settled": true, "thickest_mixed_layer_angstrom": 2.5, "contact_atoms": 79, "contact_atoms_over_3.6_angstrom_from_the_semiconductors": 59, "structure_from_the_learned_potential": {"lattice_angstrom": [[0.0, 6.376, 0.0], [-17.871, 0.0, 0.0], [-2.136, 0.74, 45.065]], "species": ["Si", "Si", "Si", "Si", "Si", "Si", "Si", "Si", "Si", "Si", "Si", "Si", "La", "La", "La", "La", "La", "La", "Te", "Zn", "Zn", "Te", "Te", "Te", "Te", "Zn", "La", "Cd", "Cd", "Te", "Te", "Te", "Cd", "Zn", "Cd", "Te", "Zn", "Te", "Zn", "Te", "Zn", "Te", "Zn", "Te", "Te", "Cd", "Te", "Cd", "Te", "Cd", "Te", "Cd", "Zn", "Te", "Zn", "Te", "Zn", "Te", "Zn", "Te", "Te", "Cd", "Te", "Cd", "Te", "Cd", "Te", "Cd", "Zn", "Te", "Zn", "Te", "Zn", "Te", "Zn", "Te", "Te", "Cd", "Te", "Cd", "Te", "Cd", "Te", "Cd", "Zn", "Te", "Zn", "Te", "Zn", "Te", "Zn", "Te", "Te", "Cd", "Te", "Cd", "Te", "Cd", "Te", "Cd", "Zn", "Zn", "Te", "Te", "Te", "Te", "Zn", "Zn", "Cd", "Cd", "Cd", "Cd", "Te", "Te", "Te", "Te", "Te", "Te", "Te", "Te", "La", "La", "La", "La", "La", "La", "Si", "Si", "Si", "Si", "Si", "Si", "Si", "Si", "Si", "Si", "Si", "Si", "La", "La", "La", "La", "La", "La", "Si", "Si", "Si", "Si", "Si", "Si", "Si", "Si", "Si", "Si", "Si", "Si", "La", "La", "La", "La", "La", "La", "Si", "Si", "Si", "Si", "Si", "Si", "Si", "Si", "Si", "Si", "Si", "Si", "La", "La", "La", "La", "La", "La"], "cartesian_positions_angstrom": [[-13.492, 2.775, -17.651], [-4.532, 5.807, -17.562], [-10.505, 5.907, -17.528], [-16.447, 6.065, -17.561], [-1.63, 2.567, -17.53], [-7.555, 2.694, -17.469], [-0.084, 4.326, -16.596], [-12.011, 4.341, -16.439], [-15.007, 1.26, -16.454], [-3.061, 0.965, -16.401], [-6.032, 4.265, -16.336], [-9.01, 1.11, -16.294], [-14.969, 4.365, -15.418], [-12.098, 1.199, -15.343], [-2.997, 4.172, -15.296], [-5.94, 1.063, -15.257], [-0.14, 1.187, -15.227], [-9.109, 4.247, -15.106], [-0.009, 4.436, -13.974], [-5.945, 4.62, -13.902], [-9.234, 0.7, -13.736], [-14.069, 6.321, -13.151], [-2.691, 1.705, -12.842], [-7.188, 2.55, -12.771], [-11.156, 2.973, -12.707], [-4.459, 6.057, -12.52], [-11.447, 6.288, -11.431], [-16.198, 1.041, -11.409], [-2.145, 3.122, -10.361], [-17.779, 4.981, -10.145], [-4.379, 4.99, -10.076], [-8.881, 5.054, -9.948], [-6.619, 3.294, -10.058], [-15.912, 3.156, -9.958], [-11.077, 3.321, -9.721], [-13.592, 4.618, -9.738], [-13.592, -0.039, -7.763], [-15.723, 1.509, -7.82], [-8.852, 0.035, -7.722], [-11.22, 1.305, -7.87], [-4.387, 0.044, -7.8], [-6.658, 1.521, -7.882], [-17.921, -0.054, -7.84], [-2.202, 1.547, -7.942], [-13.403, 4.912, -5.585], [-15.637, 3.188, -5.585], [-8.936, 4.912, -5.585], [-11.169, 3.188, -5.585], [-4.468, 4.912, -5.585], [-6.702, 3.188, -5.585], [-17.871, 4.912, -5.585], [-2.234, 3.188, -5.585], [-13.403, 0.0, -3.351], [-15.637, 1.464, -3.351], [-8.936, 0.0, -3.351], [-11.169, 1.464, -3.351], [-4.468, 0.0, -3.351], [-6.702, 1.464, -3.351], [-17.871, 0.0, -3.351], [-2.234, 1.464, -3.351], [-13.403, 4.912, -1.117], [-15.637, 3.188, -1.117], [-8.936, 4.912, -1.117], [-11.169, 3.188, -1.117], [-4.468, 4.912, -1.117], [-6.702, 3.188, -1.117], [-17.871, 4.912, -1.117], [-2.234, 3.188, -1.117], [-13.403, 0.0, 1.117], [-15.637, 1.464, 1.117], [-8.936, 0.0, 1.117], [-11.169, 1.464, 1.117], [-4.468, 0.0, 1.117], [-6.702, 1.464, 1.117], [-17.871, 0.0, 1.117], [-2.234, 1.464, 1.117], [-13.403, 4.912, 3.351], [-15.637, 3.188, 3.351], [-8.936, 4.912, 3.351], [-11.169, 3.188, 3.351], [-4.468, 4.912, 3.351], [-6.702, 3.188, 3.351], [-17.871, 4.912, 3.351], [-2.234, 3.188, 3.351], [-13.403, 0.0, 5.585], [-15.637, 1.464, 5.585], [-8.936, 0.0, 5.585], [-11.169, 1.464, 5.585], [-4.468, 0.0, 5.585], [-6.702, 1.464, 5.585], [-17.871, 0.0, 5.585], [-2.234, 1.464, 5.585], [-13.359, 4.93, 7.881], [-15.574, 3.211, 7.776], [-8.971, 4.935, 7.881], [-11.16, 3.155, 7.815], [-4.486, 4.906, 7.785], [-6.749, 3.218, 7.77], [-17.839, 4.904, 7.787], [-2.224, 3.214, 7.762], [-4.547, 0.072, 9.931], [-17.782, 0.06, 9.94], [-2.226, 1.431, 9.973], [-15.545, 1.474, 10.017], [-6.785, 1.486, 10.012], [-11.167, 1.43, 10.098], [-8.944, 6.309, 10.184], [-13.383, 6.299, 10.185], [-2.227, 3.664, 11.587], [-11.156, 3.483, 11.949], [-6.728, 3.308, 12.09], [-15.58, 3.291, 12.099], [-4.556, 5.072, 12.144], [-17.758, 5.048, 12.152], [-8.907, 5.049, 12.577], [-13.412, 5.045, 12.581], [-5.347, 1.914, 14.416], [-16.988, 1.86, 14.436], [-11.162, 1.784, 14.508], [-2.232, 5.109, 14.86], [-11.156, 5.02, 15.786], [-17.09, 5.021, 15.908], [-5.239, 5.118, 15.922], [-8.2, 1.841, 16.007], [-14.122, 1.826, 16.004], [-2.239, 1.9, 16.052], [-8.209, 5.022, 16.924], [-14.106, 5.024, 16.919], [-5.246, 1.911, 17.185], [-17.085, 1.783, 17.19], [-11.16, 1.85, 17.21], [-2.232, 5.046, 17.393], [-9.654, 0.15, 18.167], [-12.67, 3.528, 18.168], [-15.562, 0.166, 18.198], [-6.748, 3.528, 18.209], [-3.768, 0.33, 18.26], [-0.666, 3.413, 18.243], [-9.682, 3.449, 19.382], [-12.634, 0.243, 19.374], [-15.604, 3.438, 19.379], [-0.712, 0.287, 19.444], [-3.746, 3.428, 19.444], [-6.717, 0.258, 19.389], [-12.624, 3.456, 20.563], [-15.608, 0.268, 20.58], [-0.739, 3.476, 20.614], [-3.723, 0.241, 20.63], [-6.716, 3.434, 20.594], [-9.688, 0.251, 20.566], [-11.153, 5.044, 21.701], [-14.112, 1.861, 21.678], [-17.085, 5.042, 21.684], [-2.231, 1.856, 21.698], [-5.24, 5.037, 21.702], [-8.2, 1.834, 21.7], [-14.11, 5.069, 22.865], [-17.099, 1.871, 22.851], [-2.232, 5.044, 22.888], [-5.233, 1.836, 22.875], [-8.202, 5.023, 22.884], [-11.151, 1.864, 22.87], [-11.148, 5.046, 24.068], [-14.11, 1.875, 24.031], [-17.101, 5.092, 24.024], [-2.236, 1.864, 24.036], [-5.229, 4.998, 24.05], [-8.205, 1.836, 24.067], [-12.623, 0.284, 25.166], [-15.61, 3.482, 25.075], [-0.746, 0.292, 25.135], [-3.724, 3.431, 25.161], [-6.722, 0.207, 25.146], [-9.672, 3.445, 25.203], [-9.672, 0.247, 26.392], [-12.635, 3.464, 26.35], [-15.626, 0.328, 26.31], [-0.747, 3.494, 26.279], [-3.723, 0.239, 26.308], [-6.698, 3.382, 26.365]]}, "structure_relaxed_in_r2scan": {"lattice_angstrom": [[0.0, 6.376, 0.0], [-17.871, 0.0, 0.0], [-2.135, 0.723, 45.096]], "species": ["Si", "Si", "Si", "Si", "Si", "Si", "Si", "Si", "Si", "Si", "Si", "Si", "La", "La", "La", "La", "La", "La", "Te", "Zn", "Zn", "Te", "Te", "Te", "Te", "Zn", "La", "Cd", "Cd", "Te", "Te", "Te", "Cd", "Zn", "Cd", "Te", "Zn", "Te", "Zn", "Te", "Zn", "Te", "Zn", "Te", "Te", "Cd", "Te", "Cd", "Te", "Cd", "Te", "Cd", "Zn", "Te", "Zn", "Te", "Zn", "Te", "Zn", "Te", "Te", "Cd", "Te", "Cd", "Te", "Cd", "Te", "Cd", "Zn", "Te", "Zn", "Te", "Zn", "Te", "Zn", "Te", "Te", "Cd", "Te", "Cd", "Te", "Cd", "Te", "Cd", "Zn", "Te", "Zn", "Te", "Zn", "Te", "Zn", "Te", "Te", "Cd", "Te", "Cd", "Te", "Cd", "Te", "Cd", "Zn", "Zn", "Te", "Te", "Te", "Te", "Zn", "Zn", "Cd", "Cd", "Cd", "Cd", "Te", "Te", "Te", "Te", "Te", "Te", "Te", "Te", "La", "La", "La", "La", "La", "La", "Si", "Si", "Si", "Si", "Si", "Si", "Si", "Si", "Si", "Si", "Si", "Si", "La", "La", "La", "La", "La", "La", "Si", "Si", "Si", "Si", "Si", "Si", "Si", "Si", "Si", "Si", "Si", "Si", "La", "La", "La", "La", "La", "La", "Si", "Si", "Si", "Si", "Si", "Si", "Si", "Si", "Si", "Si", "Si", "Si", "La", "La", "La", "La", "La", "La"], "cartesian_positions_angstrom": [[-13.475, 2.757, -17.637], [-4.565, 5.81, -17.541], [-10.512, 5.901, -17.533], [-16.405, 6.037, -17.543], [-1.652, 2.576, -17.515], [-7.552, 2.72, -17.476], [-0.086, 4.316, -16.618], [-12.006, 4.344, -16.415], [-14.996, 1.259, -16.418], [-3.073, 0.964, -16.374], [-6.044, 4.252, -16.307], [-9.023, 1.112, -16.331], [-14.947, 4.341, -15.43], [-12.088, 1.177, -15.361], [-3.057, 4.145, -15.295], [-5.96, 1.104, -15.29], [-0.153, 1.145, -15.226], [-9.118, 4.194, -15.144], [-0.031, 4.363, -14.032], [-6.11, 4.724, -13.868], [-9.125, 0.667, -13.786], [-14.097, 6.32, -13.152], [-2.72, 1.721, -12.827], [-7.155, 2.534, -12.744], [-11.161, 2.908, -12.717], [-4.532, 6.118, -12.526], [-11.445, 6.21, -11.521], [-16.269, 1.068, -11.483], [-2.173, 3.134, -10.373], [-17.788, 4.973, -10.132], [-4.389, 5.0, -10.082], [-8.872, 5.054, -9.961], [-6.616, 3.292, -10.044], [-15.933, 3.143, -9.988], [-11.048, 3.292, -9.73], [-13.575, 4.584, -9.746], [-13.589, -0.053, -7.796], [-15.712, 1.511, -7.826], [-8.857, 0.029, -7.744], [-11.208, 1.319, -7.829], [-4.377, 0.038, -7.817], [-6.652, 1.511, -7.866], [-17.914, -0.043, -7.853], [-2.205, 1.557, -7.936], [-13.403, 4.912, -5.585], [-15.637, 3.188, -5.585], [-8.936, 4.912, -5.585], [-11.169, 3.188, -5.585], [-4.468, 4.912, -5.585], [-6.702, 3.188, -5.585], [-17.871, 4.912, -5.585], [-2.234, 3.188, -5.585], [-13.403, 0.0, -3.351], [-15.637, 1.464, -3.351], [-8.936, 0.0, -3.351], [-11.169, 1.464, -3.351], [-4.468, 0.0, -3.351], [-6.702, 1.464, -3.351], [-17.871, 0.0, -3.351], [-2.234, 1.464, -3.351], [-13.403, 4.912, -1.117], [-15.637, 3.188, -1.117], [-8.936, 4.912, -1.117], [-11.169, 3.188, -1.117], [-4.468, 4.912, -1.117], [-6.702, 3.188, -1.117], [-17.871, 4.912, -1.117], [-2.234, 3.188, -1.117], [-13.403, 0.0, 1.117], [-15.637, 1.464, 1.117], [-8.936, 0.0, 1.117], [-11.169, 1.464, 1.117], [-4.468, 0.0, 1.117], [-6.702, 1.464, 1.117], [-17.871, 0.0, 1.117], [-2.234, 1.464, 1.117], [-13.403, 4.912, 3.351], [-15.637, 3.188, 3.351], [-8.936, 4.912, 3.351], [-11.169, 3.188, 3.351], [-4.468, 4.912, 3.351], [-6.702, 3.188, 3.351], [-17.871, 4.912, 3.351], [-2.234, 3.188, 3.351], [-13.403, 0.0, 5.585], [-15.637, 1.464, 5.585], [-8.936, 0.0, 5.585], [-11.169, 1.464, 5.585], [-4.468, 0.0, 5.585], [-6.702, 1.464, 5.585], [-17.871, 0.0, 5.585], [-2.234, 1.464, 5.585], [-13.344, 4.934, 7.854], [-15.578, 3.247, 7.762], [-8.989, 4.939, 7.855], [-11.166, 3.135, 7.844], [-4.481, 4.917, 7.772], [-6.757, 3.252, 7.758], [-17.853, 4.916, 7.772], [-2.23, 3.214, 7.778], [-4.55, 0.104, 9.923], [-17.784, 0.092, 9.93], [-2.231, 1.472, 9.996], [-15.537, 1.478, 9.946], [-6.796, 1.491, 9.951], [-11.166, 1.439, 10.133], [-8.941, 6.307, 10.178], [-13.391, 6.3, 10.177], [-2.241, 3.727, 11.59], [-11.161, 3.518, 11.979], [-6.695, 3.278, 12.076], [-15.624, 3.263, 12.072], [-4.57, 5.117, 12.131], [-17.766, 5.088, 12.126], [-8.885, 5.033, 12.529], [-13.445, 5.023, 12.527], [-5.456, 1.949, 14.358], [-16.856, 1.94, 14.323], [-11.179, 1.798, 14.66], [-2.228, 5.097, 14.917], [-11.163, 5.019, 15.895], [-17.079, 5.012, 15.956], [-5.27, 5.121, 15.96], [-8.171, 1.845, 16.109], [-14.18, 1.855, 16.09], [-2.252, 1.894, 16.052], [-8.2, 5.009, 16.97], [-14.14, 5.048, 16.973], [-5.182, 1.865, 17.234], [-17.178, 1.783, 17.222], [-11.16, 1.858, 17.299], [-2.245, 5.029, 17.445], [-9.613, 0.143, 18.22], [-12.72, 3.542, 18.216], [-15.613, 0.21, 18.263], [-6.725, 3.48, 18.268], [-3.759, 0.321, 18.346], [-0.684, 3.387, 18.322], [-9.665, 3.449, 19.429], [-12.663, 0.243, 19.411], [-15.628, 3.421, 19.428], [-0.727, 0.242, 19.519], [-3.746, 3.424, 19.517], [-6.706, 0.26, 19.441], [-12.62, 3.443, 20.569], [-15.629, 0.237, 20.623], [-0.771, 3.468, 20.655], [-3.713, 0.202, 20.678], [-6.716, 3.444, 20.631], [-9.709, 0.247, 20.578], [-11.162, 5.035, 21.75], [-14.125, 1.843, 21.72], [-17.097, 5.017, 21.767], [-2.24, 1.838, 21.774], [-5.242, 5.025, 21.789], [-8.204, 1.835, 21.751], [-14.118, 5.035, 22.89], [-17.114, 1.846, 22.887], [-2.238, 5.032, 22.95], [-5.228, 1.828, 22.917], [-8.205, 5.028, 22.918], [-11.157, 1.842, 22.896], [-11.151, 5.03, 24.08], [-14.114, 1.855, 24.037], [-17.108, 5.082, 24.067], [-2.24, 1.842, 24.081], [-5.236, 4.984, 24.094], [-8.204, 1.83, 24.079], [-12.631, 0.261, 25.212], [-15.619, 3.469, 25.133], [-0.761, 0.271, 25.213], [-3.714, 3.425, 25.233], [-6.717, 0.212, 25.209], [-9.679, 3.432, 25.249], [-9.682, 0.246, 26.401], [-12.637, 3.45, 26.367], [-15.61, 0.31, 26.343], [-0.731, 3.459, 26.313], [-3.736, 0.222, 26.344], [-6.704, 3.368, 26.394]]}}, {"contact_face": "(110)", "contact_strains_percent": [3.0, -2.1], "area_angstrom2": 85.5, "formula": "Cd18La22Si32Te35Zn16", "electron_barrier_eV": 0.26, "hole_barrier_eV": 1.22, "interface_energy_J_per_m2": 0.02, "depth_of_the_deepest_atom_whose_bonding_differs_from_the_bulks_angstrom": 4.3, "k_mesh": [4, 2, 1], "largest_force_eV_per_angstrom": 0.101, "relaxation_settled": true, "thickest_mixed_layer_angstrom": 2.2, "contact_atoms": 54, "contact_atoms_over_3.6_angstrom_from_the_semiconductors": 36, "structure_from_the_learned_potential": {"lattice_angstrom": [[0.0, 6.376, 0.0], [-13.403, 0.0, 0.0], [-6.105, 1.255, 40.768]], "species": ["Si", "Si", "Si", "La", "Si", "La", "Si", "Si", "Si", "La", "Si", "La", "La", "Si", "Si", "Te", "Zn", "Si", "La", "La", "Te", "Cd", "La", "Cd", "Te", "Te", "Cd", "Te", "Zn", "Te", "Zn", "Te", "Zn", "Te", "Te", "Cd", "Te", "Cd", "Te", "Cd", "Zn", "Te", "Zn", "Te", "Zn", "Te", "Te", "Cd", "Te", "Cd", "Te", "Cd", "Zn", "Te", "Zn", "Te", "Zn", "Te", "Te", "Cd", "Te", "Cd", "Te", "Cd", "Zn", "Te", "Zn", "Te", "Zn", "Te", "Te", "Cd", "Te", "Cd", "Te", "Cd", "Zn", "Zn", "Zn", "Te", "Te", "Te", "Te", "Te", "Cd", "Te", "La", "La", "Cd", "Cd", "Si", "La", "La", "Si", "Si", "Si", "Si", "La", "La", "La", "La", "Si", "Si", "Si", "Si", "La", "La", "Si", "Si", "Si", "Si", "Si", "Si", "La", "La", "Si", "Si", "La", "La", "Si", "Si", "Si", "Si"], "cartesian_positions_angstrom": [[-4.915, 5.943, -17.048], [-11.611, 2.676, -17.072], [-9.285, 2.734, -17.06], [-10.49, 5.882, -17.06], [-2.619, 5.811, -17.016], [-3.778, 2.657, -16.911], [-12.677, 1.032, -15.637], [-8.261, 4.4, -15.563], [-5.937, 4.497, -15.477], [-0.477, 4.148, -15.529], [-1.612, 0.922, -15.373], [-7.052, 1.234, -15.464], [-10.404, 2.728, -14.148], [-9.392, 5.901, -14.06], [-11.765, 5.82, -13.937], [-4.46, 1.944, -13.301], [-13.228, 1.52, -13.23], [-1.935, 2.776, -12.96], [-2.362, 6.008, -12.466], [-6.95, 4.797, -12.545], [-7.915, 1.692, -12.094], [-12.264, 3.52, -11.724], [-10.874, 0.257, -11.064], [-2.263, 2.989, -10.37], [-0.305, 5.31, -10.062], [-4.551, 4.962, -10.155], [-6.578, 2.949, -9.811], [-8.936, 4.632, -9.772], [-9.057, -0.008, -7.774], [-11.186, 1.594, -8.024], [-4.426, -0.05, -7.811], [-6.703, 1.306, -7.675], [-13.371, 0.163, -7.657], [-2.28, 1.558, -7.92], [-8.936, 4.912, -5.585], [-11.169, 3.188, -5.585], [-4.468, 4.912, -5.585], [-6.702, 3.188, -5.585], [-13.403, 4.912, -5.585], [-2.234, 3.188, -5.585], [-8.936, 0.0, -3.351], [-11.169, 1.464, -3.351], [-4.468, 0.0, -3.351], [-6.702, 1.464, -3.351], [-13.403, 0.0, -3.351], [-2.234, 1.464, -3.351], [-8.936, 4.912, -1.117], [-11.169, 3.188, -1.117], [-4.468, 4.912, -1.117], [-6.702, 3.188, -1.117], [-13.403, 4.912, -1.117], [-2.234, 3.188, -1.117], [-8.936, 0.0, 1.117], [-11.169, 1.464, 1.117], [-4.468, 0.0, 1.117], [-6.702, 1.464, 1.117], [-13.403, 0.0, 1.117], [-2.234, 1.464, 1.117], [-8.936, 4.912, 3.351], [-11.169, 3.188, 3.351], [-4.468, 4.912, 3.351], [-6.702, 3.188, 3.351], [-13.403, 4.912, 3.351], [-2.234, 3.188, 3.351], [-8.936, 0.0, 5.585], [-11.169, 1.464, 5.585], [-4.468, 0.0, 5.585], [-6.702, 1.464, 5.585], [-13.403, 0.0, 5.585], [-2.234, 1.464, 5.585], [-8.91, 4.883, 7.788], [-11.144, 3.189, 7.8], [-4.455, 4.86, 7.739], [-6.679, 3.127, 7.878], [-13.434, 4.828, 7.748], [-2.27, 3.066, 7.916], [-0.045, 0.284, 9.568], [-4.349, 0.013, 9.882], [-9.084, 0.008, 9.933], [-11.25, 1.585, 10.132], [-6.712, 1.315, 10.237], [-2.185, 1.528, 10.287], [-4.196, 4.419, 11.678], [-9.741, 4.792, 12.014], [-5.998, 2.554, 12.867], [-13.259, 5.902, 13.005], [-12.444, 2.804, 13.014], [-6.757, 5.76, 13.027], [-8.743, 2.901, 13.862], [-1.992, 0.952, 14.159], [-4.482, 0.937, 14.492], [-3.185, 4.068, 14.623], [-10.209, 0.191, 14.704], [-5.4, 5.653, 15.978], [-0.867, 2.451, 15.997], [-11.927, 2.494, 15.978], [-7.728, 5.477, 16.005], [-6.585, 2.396, 16.155], [-13.232, 5.561, 16.27], [-3.164, 0.808, 17.585], [-9.853, 3.908, 17.702], [-2.018, 3.95, 17.596], [-8.733, 0.69, 17.589], [-4.348, 4.045, 17.571], [-11.05, 0.794, 17.622], [-13.22, 2.369, 19.138], [-6.535, 5.525, 19.134], [-12.065, 5.536, 19.194], [-5.361, 2.359, 19.119], [-0.986, 5.548, 19.168], [-7.684, 2.291, 19.163], [-8.718, 3.924, 20.709], [-2.02, 0.783, 20.667], [-9.877, 0.735, 20.668], [-3.176, 3.94, 20.659], [-11.023, 3.931, 20.733], [-4.342, 0.751, 20.653], [-13.216, 5.574, 22.203], [-6.546, 2.302, 22.206], [-12.064, 2.363, 22.227], [-5.386, 5.516, 22.19], [-0.97, 2.356, 22.233], [-7.704, 5.489, 22.228]]}, "structure_relaxed_in_r2scan": {"lattice_angstrom": [[0.0, 6.376, 0.0], [-13.403, 0.0, 0.0], [-6.105, 1.255, 40.827]], "species": ["Si", "Si", "Si", "La", "Si", "La", "Si", "Si", "Si", "La", "Si", "La", "La", "Si", "Si", "Te", "Zn", "Si", "La", "La", "Te", "Cd", "La", "Cd", "Te", "Te", "Cd", "Te", "Zn", "Te", "Zn", "Te", "Zn", "Te", "Te", "Cd", "Te", "Cd", "Te", "Cd", "Zn", "Te", "Zn", "Te", "Zn", "Te", "Te", "Cd", "Te", "Cd", "Te", "Cd", "Zn", "Te", "Zn", "Te", "Zn", "Te", "Te", "Cd", "Te", "Cd", "Te", "Cd", "Zn", "Te", "Zn", "Te", "Zn", "Te", "Te", "Cd", "Te", "Cd", "Te", "Cd", "Zn", "Zn", "Zn", "Te", "Te", "Te", "Te", "Te", "Cd", "Te", "La", "La", "Cd", "Cd", "Si", "La", "La", "Si", "Si", "Si", "Si", "La", "La", "La", "La", "Si", "Si", "Si", "Si", "La", "La", "Si", "Si", "Si", "Si", "Si", "Si", "La", "La", "Si", "Si", "La", "La", "Si", "Si", "Si", "Si"], "cartesian_positions_angstrom": [[-4.924, 5.957, -17.069], [-11.609, 2.676, -17.115], [-9.292, 2.765, -17.068], [-10.486, 5.862, -17.066], [-2.636, 5.815, -16.947], [-3.791, 2.692, -16.946], [-12.657, 1.038, -15.605], [-8.252, 4.402, -15.52], [-5.961, 4.566, -15.438], [-0.455, 4.136, -15.556], [-1.576, 0.956, -15.384], [-7.069, 1.275, -15.462], [-10.394, 2.715, -14.182], [-9.444, 5.93, -14.047], [-11.782, 5.701, -13.838], [-4.434, 1.96, -13.309], [-13.182, 1.477, -13.208], [-1.9, 2.719, -12.963], [-2.409, 5.946, -12.566], [-7.008, 4.815, -12.552], [-7.891, 1.669, -12.081], [-12.257, 3.578, -11.784], [-10.837, 0.292, -11.097], [-2.227, 2.983, -10.367], [-0.314, 5.342, -10.083], [-4.539, 4.939, -10.13], [-6.597, 2.953, -9.824], [-8.988, 4.601, -9.749], [-9.055, -0.014, -7.804], [-11.183, 1.594, -7.989], [-4.412, -0.047, -7.834], [-6.696, 1.307, -7.666], [-13.37, 0.15, -7.698], [-2.267, 1.556, -7.896], [-8.936, 4.912, -5.585], [-11.169, 3.188, -5.585], [-4.468, 4.912, -5.585], [-6.702, 3.188, -5.585], [-13.403, 4.912, -5.585], [-2.234, 3.188, -5.585], [-8.936, 0.0, -3.351], [-11.169, 1.464, -3.351], [-4.468, 0.0, -3.351], [-6.702, 1.464, -3.351], [-13.403, 0.0, -3.351], [-2.234, 1.464, -3.351], [-8.936, 4.912, -1.117], [-11.169, 3.188, -1.117], [-4.468, 4.912, -1.117], [-6.702, 3.188, -1.117], [-13.403, 4.912, -1.117], [-2.234, 3.188, -1.117], [-8.936, 0.0, 1.117], [-11.169, 1.464, 1.117], [-4.468, 0.0, 1.117], [-6.702, 1.464, 1.117], [-13.403, 0.0, 1.117], [-2.234, 1.464, 1.117], [-8.936, 4.912, 3.351], [-11.169, 3.188, 3.351], [-4.468, 4.912, 3.351], [-6.702, 3.188, 3.351], [-13.403, 4.912, 3.351], [-2.234, 3.188, 3.351], [-8.936, 0.0, 5.585], [-11.169, 1.464, 5.585], [-4.468, 0.0, 5.585], [-6.702, 1.464, 5.585], [-13.403, 0.0, 5.585], [-2.234, 1.464, 5.585], [-8.923, 4.879, 7.768], [-11.156, 3.19, 7.827], [-4.46, 4.863, 7.718], [-6.687, 3.134, 7.89], [-13.44, 4.828, 7.736], [-2.282, 3.072, 7.928], [-0.056, 0.286, 9.562], [-4.37, 0.026, 9.875], [-9.068, 0.011, 9.927], [-11.244, 1.558, 10.117], [-6.727, 1.343, 10.185], [-2.195, 1.534, 10.264], [-4.182, 4.458, 11.639], [-9.698, 4.811, 11.995], [-5.952, 2.59, 12.902], [-13.313, 5.807, 13.01], [-12.44, 2.728, 13.042], [-6.742, 5.795, 13.008], [-8.752, 2.779, 13.718], [-1.982, 1.004, 14.115], [-4.454, 0.986, 14.542], [-3.152, 4.093, 14.6], [-10.207, 0.178, 14.728], [-5.407, 5.644, 15.961], [-0.856, 2.433, 16.012], [-11.946, 2.516, 16.007], [-7.73, 5.43, 15.977], [-6.578, 2.386, 16.186], [-13.242, 5.59, 16.299], [-3.176, 0.806, 17.607], [-9.837, 3.936, 17.757], [-2.027, 3.943, 17.573], [-8.747, 0.647, 17.582], [-4.337, 4.054, 17.561], [-11.043, 0.82, 17.638], [-13.236, 2.385, 19.193], [-6.541, 5.511, 19.163], [-12.081, 5.567, 19.226], [-5.362, 2.355, 19.15], [-0.979, 5.554, 19.18], [-7.669, 2.264, 19.166], [-8.72, 3.921, 20.74], [-2.038, 0.786, 20.705], [-9.883, 0.751, 20.722], [-3.169, 3.958, 20.675], [-11.018, 3.948, 20.762], [-4.338, 0.74, 20.672], [-13.232, 5.589, 22.261], [-6.535, 2.311, 22.24], [-12.084, 2.415, 22.284], [-5.403, 5.525, 22.207], [-0.972, 2.363, 22.268], [-7.703, 5.517, 22.296]]}}], "notes_on_the_results": {"notes": ["in cell 2 the two interfaces together are rich in the semiconductor's anions, as the search could choose among a face's endings and add atoms; a real contact with fewer to draw on could have another barrier", "in all of its cells the two crystals have mixed, so the interface isn't abrupt: the barrier there is that of the mixed layer found, and not of the contact's own crystal and face, and the interface energy includes the heat of that reaction, as far as this thin cell and short search let it go", "the search could add or remove atoms at the chemical potentials given, as if from a reservoir, and the interface energy includes what that gained; had the two crystals been their only source, with pure elements left over or the alloy's proportions shifted, the same cells would give 0.56 J/m², or less if those elements reacted in turn"]}, "run_times": ["structure search with the learned potential PET-MAD, 3 runs (123 to 182 atoms): 810 to 1,241 s each on 16 vCPUs (AMD EPYC).", "r²SCAN relaxation in our DFT code, 2 runs (180 to 182 atoms): 294 to 416 s each on 60 vCPUs (AMD EPYC, Intel Xeon).", "r²SCAN single point in our DFT code (182 atoms): 554 s on 60 vCPUs (AMD EPYC).", "r²SCAN single point in our DFT code (180 atoms): 238 s on 60 vCPUs (Intel Xeon).", "r²SCAN relaxation in our DFT code (123 atoms): 189 s on 16 vCPUs (AMD EPYC).", "r²SCAN single point in our DFT code (123 atoms): 181 s on 16 vCPUs (AMD EPYC)."]}